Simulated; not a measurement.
{"formula": "Co3Pd5", "space_group": "P4/mmm", "property": "magnetic moments under pressure", "method": {"name": "r²SCAN, from cells of slightly less and more volume with the shape and atoms relaxed, at 0 K", "program": "dft", "known_error": "In our tests of r²SCAN on three strongly magnetic metals, the net moment's fall with pressure was within 12% of the measured one in two of them, but three times too small in YFe₂, and in 29 crystals whose d ln m/d ln V was 1 or more, another meta-GGA found no magnetic order in half, and typically differed by a factor of two in the rest."}, "notes": ["The remaining notes are on the crystal's structure and ground state.", "r²SCAN puts the magnetic metals Cr, Fe and Co too low in energy beside many of their compounds, so one that has been made can seem unstable, most of all where that element is among its competing phases.", "r²SCAN can give a metal moments that are too large, or that the real one lacks, and can choose the wrong order."], "values": {"log_moment_slope_with_log_volume": 0.1, "hydrostatic_bulk_modulus_GPa": 178}, "structure": {"cell": {"a": 2.688, "c": 15.078}, "sites": [["Co", "1a", 0, 0, 0], ["Co", "2h", 0.5, 0.5, 0.377], ["Pd", "1b", 0, 0, 0.5], ["Pd", "2g", 0, 0, 0.2583], ["Pd", "2h", 0.5, 0.5, 0.1193]], "relaxed_in": "r²SCAN", "starting_structure": "a calculated one from the Alexandria database"}, "ground_state": {"method": "r²SCAN", "program": "dft", "energy_above_hull_meV_per_atom": 23, "magnetic_order": "ferromagnetic"}, "notes_on_the_results": {"notes": ["With 2% less and more volume (steps of 0.02 in ln V), and the shape and atoms relaxed, in the same magnetic order, the pressure changes by +3.78 and −3.34 GPa, which is a bulk modulus of 178 GPa. Each 1% of volume changes a by 0.32% and c by 0.36%.", "The integral of the spin density's size, which is 1.11 μB per atom, changes by −0.25% when squeezed and by +0.15% when stretched, so d ln m/d ln V is 0.10. The net moment changes by −0.026 and +0.023 μB per formula unit."]}, "run_times": {"this_property": ["r²SCAN relaxation in a fixed cell, 7 runs (8 atoms, 784 k-points, spin-polarised): from 12 s (1 step) to 26 s (3 steps) on 16 vCPUs (AMD EPYC), summing to 2.5 min."]}}